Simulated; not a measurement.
{"formula": "La2SiO4Se", "space_group": "Pbcm", "property": "point defect", "of": {"defect": "Tm on La's site", "site": ["La", "4c", 0.1067, 0.25, 0]}, "method": {"name": "r²SCAN supercell at one k-point, searched from several starting structures in PBEsol, relaxed in VASP, given its energies by single points in our DFT code, corrected for its size, and set against HSE06's band edges, with the 4f electrons of Tm held in the core, as many as Tm³⁺ has", "program": "VASP 6.6.1 for the supercells' structures, with our DFT code for their energies, our DFT code for the band edges and the permittivity, and pydefect 0.10.1 for the correction", "known_error": "This sort of defect wasn't checked systematically, but donors' levels deeper than 0.1 eV were 0.4 eV from measured ones on average, and anion vacancies' 0.6 eV; any level at which the 4f shell of Tm gains or loses an electron is missing, and so is any charge that needs one; formation energies were 0.5 eV off for Schottky and Frenkel pairs, nearly all in halides, and a like calculation of neutral oxygen vacancies was 0.8 eV off. All those tests but the oxygen vacancies' had VASP's energies for the supercells, and not our DFT code's. The cells weren't relaxed again in our DFT code, which would usually change the energies only slightly."}, "notes": ["The competing phases have Tm only as trivalent, so a real phase with another valence could raise the defect's least cost.", "O₂ is taken as no richer than at 1000 K and 1 bar, and all else is at 0 K.", "An electron that might trap itself beside it wasn't sought. This Tm has no valence electron left to give once the defect's charge is 0, so at +2 the further holes are on the host's atoms. Only the nearest neighbours are listed, so longer bonds may be left out. HSE06 often makes so wide a gap too narrow, by a few tenths of an eV or, in the widest, by over 2 eV, so levels may lie further from one edge or both than is given, and one just inside the true gap may be missed. The edges' error also passes into the formation energies of charged states, and of those with a shallow or localised carrier.", "The remaining notes are on the crystal's structure and ground state.", "The gap in r²SCAN is typically 20 to 30% too narrow, by our tests."], "caution": "Some of these results are doubtful; see the notes after them.", "values": {"host_band_gap_eV": 3.75, "stable_charges": [0], "further_charges_may_be_stable": true, "transition_levels": [], "formation_energy_with_fermi_level_at_valence_band_top_eV": {"0": 0.64}, "formation_energy_with_fermi_level_in_mid_gap_eV": 0.64, "growth_for_these_energies": {"favours_the_defect": "most", "chemical_potentials_from_elements_at_0_K_eV": {"Tm": -3.22, "La": -3.06}, "in_equilibrium_with": ["solid La₂Se₃ (structure by analogy)", "solid Tm₂Si₂O₇ from the Materials Project", "solid Tm₂SiO₅ (structure by analogy)"]}}, "structure": {"cell": {"a": 6.303, "b": 7.346, "c": 11.221}, "sites": [["La", "4c", 0.1067, 0.25, 0], ["La", "4d", 0.3754, 0.5381, 0.25], ["Si", "4c", 0.6114, 0.25, 0], ["O", "8e", 0.2341, 0.5789, 0.0325], ["O", "8e", 0.4529, 0.2313, 0.6154], ["Se", "4d", 0.0803, 0.8989, 0.25]], "relaxed_in": "r²SCAN", "starting_structure": "a calculated one from the Materials Project"}, "ground_state": {"method": "r²SCAN", "program": "our DFT code", "energy_above_hull_meV_per_atom": 0, "magnetic_order": "none"}, "notes_on_the_results": {"notes": ["Charges from +2 to −2 were calculated, in a supercell of 64 atoms whose images lie 9.7 Å apart. There, at one mean-value k-point, away from Γ, VASP relaxed 18 defect structures with PBEsol, and then, with r²SCAN, the best at each charge that the defect held. A relaxation stops, often at its first step in the second functional, once it is predicted to gain under 4 meV more in the first or 8 meV in the second, and that gain is counted. One that runs out of steps may have up to 50 meV left. The size correction (after Kumagai and Oba) uses a static permittivity of 16 to 32 by axis. Of two sites it is on the one that is lowest at a charge of 0, by 0.00 eV in PBEsol. Its other charges were started only there, and on another site its levels may differ.", "Aligned by the mean electrostatic potential, HSE06's valence-band top lies 0.29 eV below r²SCAN's, and its conduction-band bottom 0.53 eV above r²SCAN's, whose gap is 2.93 eV with the supercell's settings. Unless it is said below, a deep level stays put while those edges move, so its depth changes by that edge's shift.", "The formation energies and levels are from single points in our DFT code with r²SCAN, at the same k-point, on the structures that VASP relaxed: the perfect cell's and the defect's at charges of +2, +1 and 0, and also as the trapped hole distorts it. The elements' energies are our DFT code's too, as the chemical potentials are. The structures, the spins, the orbitals that decide which states count and the relaxation that follows a capture are VASP's. So are r²SCAN's own gap and band edges above, and the energy by which the perfect crystal traps a carrier, which therefore compares only roughly with the energies here. Our DFT code holds the 4f electrons of Tm in the core too, with an f projector that was set by agreement with VASP.", "The charges' crossing (+2/0) lies 0.34 eV above the valence-band top.", "At a charge of 0, it has 6 O at 2.38 to 2.48 Å and 2 Se at 3.13 Å, where La had 6 O at 2.52 to 2.57 Å and 2 Se at 3.23 Å. At a charge of +2, it has 6 O at 2.30 to 2.76 Å and 2 Se at 3.03 Å, where La had 6 O at 2.52 to 2.57 Å and 2 Se at 3.23 Å, and one Se atom has moved 1.3 Å off its site, and two Se have formed a bond of 2.40 Å. At a charge of +1 the defect has the localised hole. It is shared by two Se, which close from 3.77 to 3.14 Å and hold 39% and 37% of its orbital.", "The following capture's numbers are only for information, and aren't settled, since the energy of one of its two charges isn't. At a charge of +1 the defect can capture an electron from the conduction-band bottom, which frees 3.27 eV. The atoms then move, by 7.6 amu^½ Å in mass-weighted distance, and give 0.94 eV to phonons, so the emission peaks at 2.33 eV. Of that relaxation, 0.24 eV is the correction for the cell's size, mostly for the ions' polarisation beyond it. The motion and its forces are only those within the cell. By the forces that set off that motion, the phonons' mean energy is 26 meV, and so the Huang–Rhys factor is 36. That makes the band 0.37 eV wide at half its height in the cold, and 0.54 eV at 300 K. The two states' parabolas cross 1.5 eV up, which is the classical barrier to capture without light. Any error in HSE06's gap passes into these energies.", "The 4f electrons of Tm are held in the core, so any band edge, level or trapping that they would bring is left out. Much of the conduction-band bottom lies on La, whose 4f levels r²SCAN misplaces, so the defect's levels are less sure than usual.", "A hole traps itself beside it by 0.49 eV, and in the perfect crystal by 0.40 eV, both by VASP, so the defect hardly binds it, and the energy and levels at a charge of +1 aren't counted. Whether a charge more positive than 0 is stable isn't known, since that turns on an energy that this method can't give.", "These numbers aren't settled, and are only for information. With the Fermi level at the valence-band top, the formation energy came out at −0.04 eV at a charge of +2 and 0.16 eV at +1. A localised carrier's energy is from an orbital of the distorted cell without it, and moves with its band edge from r²SCAN to HSE06. Counted from the valence-band top, the runs put the level (+2/+1) at 0.20 eV and the level (+1/0) at 0.48 eV."]}, "run_times": {"this_property": ["Our DFT code, r²SCAN single point (32 atoms, 16 k-points): 63 s on 4 vCPUs (AMD EPYC 7R43).", "Our DFT code, HSE06 single point (32 atoms, 16 k-points): 3.7 min on 16 vCPUs (Intel Xeon).", "Our DFT code, r²SCAN single point with band energies (32 atoms, 54 k-points, bands at 4 k-points): 17 s on 16 vCPUs (Intel Xeon).", "Our DFT code, r²SCAN DFPT Γ-point phonons, permittivity and Born charges with their ground state (32 atoms, 36 k-points, further k-points of its own for the field's response): 3.6 min on 16 vCPUs (AMD EPYC).", "pydefect, finite-size charge corrections, 24 runs: 2 to 4 s each on 4 vCPUs, summing to 57 s.", "Our DFT code, r²SCAN single point, 4 runs (64 atoms, 1 k-point): from 18 s to 32 s (spin-polarised, charged cell) on 16 vCPUs (Intel Xeon), summing to 96 s.", "Our DFT code, r²SCAN single point (64 atoms, 1 k-point): 21 s on 4 vCPUs (Intel Xeon).", "Our DFT code, r²SCAN single point with band energies (32 atoms, 54 k-points, bands at 12 k-points): 84 s on 4 vCPUs (Intel Xeon).", "Its runs, timed or not, include those on the perfect crystal, and any on an element, but not those behind its hull of competing phases."]}}